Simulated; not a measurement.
{"formula": "Cu2HgSnTe2Se2", "space_group": "C2", "property": "surface energy and work function", "of": {"face": "(1 1 0)", "terminations": ["Hg, with Te at 0.64 Å beneath it as cut", "Se, with Cu at 0.76 Å, Se at 1.50 Å and Sn at 1.95 Å beneath it as cut"]}, "method": {"name": "r²SCAN+rVV10 on a slab", "program": "dft", "known_error": "In our r²SCAN tests, work functions were 0.2 eV too low on average and up to 0.7 (37 faces of 16 crystals), and five elements' mean surface energies within 21% of measurement; compounds' are untested."}, "notes": ["The surface stress is rough: in our test on one face of a metal, it went from 0.8 to 1.9 N/m with the mesh and the thickness.", "The cut breaks 5.0 Hg–Se (2.70 Å), 2.5 Cu–Se (2.40 Å) and 2.5 Cu–Te (2.57 Å) bonds per nm², for the two new faces together.", "The slab's two sides differ, so its energy and stress are their means, and any pair of numbers is in the order of the terminations.", "The slab is bare and stoichiometric. A learned potential (PET-OMat) chose its cut and starting positions, from which r²SCAN+rVV10 relaxed it, with its middle held. A reconstruction may have been missed, and no other thickness was tried.", "The values leave out spin–orbit coupling.", "The remaining notes are on the crystal's structure and ground state.", "r²SCAN+rVV10 puts Cu's and Ag's filled d levels too high, so such a compound's gap is typically 0.6 to 1.1 eV too narrow, and can close."], "caution": "Some of these results are doubtful; see the notes after them.", "structure": {"cell": {"a": 13.254, "b": 6.028, "c": 6.018, "beta": 116.4}, "sites": [["Cu", "4c", 0.2499, 0, 0.2766], ["Hg", "2a", 0, 0.4976, 0], ["Sn", "2b", 0, 0.0284, 0.5], ["Te", "4c", 0.1451, 0.7609, 0.8873], ["Se", "4c", 0.14, 0.2514, 0.3918]], "relaxed_in": "r²SCAN+rVV10", "starting_structure": "a calculated one from the Open Quantum Materials Database", "slab": {"atoms": 24, "thickness_A": 16.1, "surface_cell": {"a": 6.02, "b": 7.28, "gamma": 113.9}}}, "values": {"mean_surface_energy_J_per_m2": 0.57, "work_function_eV": [5.13, 5.73], "mean_tensile_surface_stress_averaged_over_directions_N_per_m": 0.7, "outer_atoms_move_out_from_slab_middle_A": [{"Hg": -0.42}, {"Se": -0.23}]}, "ground_state": {"method": "r²SCAN+rVV10", "program": "dft", "energy_above_hull_meV_per_atom": 23, "magnetic_order": "none"}, "notes_on_the_results": {"notes": ["Relaxing forms new Cu–Hg bonds of 2.68 Å.", "It moves Hg atoms by up to 1.9 Å, so the values are of a face that has rearranged, and may no longer end as it was cut.", "Another cut of this face gives 0.49 J/m², as the mean of its two sides.", "Another cut of this face gives 0.57 J/m², as the mean of its two sides."]}, "run_times": {"this_property": ["The learned potential PET-OMat, first guess at the structure, which DFT may not use (8 atoms): 9 s on 4 vCPUs (Intel Xeon).", "The learned potential PET-OMat, screening and relaxations of candidate slabs, 3 runs (at most 112 atoms): from 40 s (1 face) to 3.1 min (15 faces) on 16 vCPUs, summing to 5.2 min.", "r²SCAN+rVV10 relaxation in a fixed cell, 5 runs (cell with vacuum): from 1.9 min (24 atoms, 36 k-points, 7 steps) to 4.4 min (48 atoms, 18 k-points, 7 steps) on 16 vCPUs (AMD EPYC), summing to 15 min.", "r²SCAN+rVV10 single point, 10 runs: from 51 s (8 atoms, 891 k-points) to 3.7 min (48 atoms, 45 k-points, cell with vacuum) on 16 vCPUs (AMD EPYC), summing to 22 min.", "r²SCAN+rVV10 single point with band energies, 3 runs (cell with vacuum): from 96 s (24 atoms, 81 k-points, bands at 16 k-points) to 4.2 min (48 atoms, 40 k-points, bands at 17 k-points) on 16 vCPUs (AMD EPYC), summing to 9.7 min.", "Together these used 14 vCPU-hours.", "These runs were for 5 cuts of its faces together."]}}